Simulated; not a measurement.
{"series": "A molecule breaks one of a surface atom's bonds (the etchant: H₂O; the surface: Si(110), with one H on each top Si atom; the site: 1; the bond: to *Si (a back bond); the atom's end groups: (OH); the atom's bonds to the solid: 3)", "what_changes": "the proton's relay", "about": "These values are gathered from the members' own records, and the series may have further members that aren't given here. A pair of members is compared in the methods that have both. The methods disagree on it if two put it in opposite orders, each by more than any stated margin, and it's otherwise too close to tell if one is within that margin. Signs are counted likewise. A percentage is null where the mean size is within the margin. Agreement between methods doesn't show that they're right.", "quantities": [{"quantity": "the barrier from the lowest earlier minimum on the surface to the saddle, in eV", "methods_and_checks": ["Plane-wave PAW DFT on slabs in VASP 6.6.1, with no zero-point terms. A learned potential proposed the structures, r²SCAN+rVV10 converged them, and any other method is a single point on those. Where 17 saddles from the same search were set against experiments, mostly for small molecules on silicon and metals, r²SCAN+rVV10's energy from the gas was off by 0.38 eV on average (70% of their mean size), and too low in 16. Against seven measured activation energies of eliminations from silanes, halodisilanes and germanes in the gas, r²SCAN+rVV10 with zero-point terms was off by 0.18 eV on average (8%), and missed our mark on the changes between like reactions (0.28 eV off, or about 100% of their mean size). On those molecules ωB97M-V (7%) and CCSD(T) (5%) met our marks. The highest step of one atom's removal didn't predict the measured activation energies of eight whole etches of Si and SiO₂, and missed our mark. Three of those, all by halogens or their atoms, had a stage for which no path to a stable product was found, and the other five were off by 0.8 eV on average (about 80%). These checks, and any counts of repeated searches, are from calculations in our DFT code, another code. The quickest 26 of 28 steps that were searched afresh in both codes had the same sort of outcome, though in one a search found only a part of the path. Their r²SCAN+rVV10 barriers and other energies differed by a mean 0.018 eV (under 2%), and by at most 0.05 eV but for two reaction energies (0.13 and 0.28 eV), whose searches probably found different products. The other 2 weren't compared. RPBE has no dispersion term, so can put a state that dispersion binds, as it does a large adsorbed molecule, far too high. The methods' agreement is therefore also counted without it. A value “on a cluster” is a hybrid's on the slab, corrected to the named method on a cluster that is cut from it, and so isn't independent of that hybrid's."], "members": [{"member": "H₂O", "note": "Its own record lists a doubt.", "r²SCAN+rVV10": 1.72, "CCSD(T) on a cluster": 1.88, "HSE06-D3(BJ)": 1.72, "rev-vdW-DF2": 1.67, "RPBE": 2.0, "ωB97M-V on a cluster": 1.73}, {"member": "NH₃", "note": "Only a later part of the step has a saddle."}, {"member": "none", "r²SCAN+rVV10": 1.47, "CCSD(T) on a cluster": 1.59, "HSE06-D3(BJ)": 1.48, "rev-vdW-DF2": 1.44, "RPBE": 1.63, "ωB97M-V on a cluster": 1.47}], "agreement": {"margin": 0.03, "all methods but CCSD(T) on a cluster and RPBE and ωB97M-V on a cluster": {"on_each_member's_sign": {"agree": 2, "disagree": 0}, "on_each_pair's_order": {"agree": 1, "disagree": 0}}, "all methods": {"on_each_member's_sign": {"agree": 2, "disagree": 0}, "on_each_pair's_order": {"agree": 1, "disagree": 0}}, "HSE06-D3(BJ) against r²SCAN+rVV10": {"on_each_member's_sign": {"agree": 2, "disagree": 0}, "on_each_pair's_order": {"agree": 1, "disagree": 0}, "mean_difference": 0.005, "mean_absolute_difference_as_percent_of_the_mean_size": 0.3, "mean_absolute_difference_in_changes_between_members_as_percent_of_their_mean_size": 4.0}, "rev-vdW-DF2 against r²SCAN+rVV10": {"on_each_member's_sign": {"agree": 2, "disagree": 0}, "on_each_pair's_order": {"agree": 1, "disagree": 0}, "mean_difference": -0.04, "mean_absolute_difference_as_percent_of_the_mean_size": 2.5, "mean_absolute_difference_in_changes_between_members_as_percent_of_their_mean_size": 8.0}, "CCSD(T) on a cluster against r²SCAN+rVV10": {"on_each_member's_sign": {"agree": 2, "disagree": 0}, "on_each_pair's_order": {"agree": 1, "disagree": 0}, "mean_difference": 0.14, "mean_absolute_difference_as_percent_of_the_mean_size": 8.8, "mean_absolute_difference_in_changes_between_members_as_percent_of_their_mean_size": 16.0}, "RPBE against r²SCAN+rVV10": {"on_each_member's_sign": {"agree": 2, "disagree": 0}, "on_each_pair's_order": {"agree": 1, "disagree": 0}, "mean_difference": 0.22, "mean_absolute_difference_as_percent_of_the_mean_size": 13.8, "mean_absolute_difference_in_changes_between_members_as_percent_of_their_mean_size": 48.0}, "ωB97M-V on a cluster against r²SCAN+rVV10": {"on_each_member's_sign": {"agree": 2, "disagree": 0}, "on_each_pair's_order": {"agree": 1, "disagree": 0}, "mean_difference": 0.005, "mean_absolute_difference_as_percent_of_the_mean_size": 0.3, "mean_absolute_difference_in_changes_between_members_as_percent_of_their_mean_size": 4.0}}}, {"quantity": "the largest rise on the whole way from the reactants to the products, any desorption included, in eV", "methods_and_checks": ["Plane-wave PAW DFT on slabs in VASP 6.6.1, with no zero-point terms. A learned potential proposed the structures, r²SCAN+rVV10 converged them, and any other method is a single point on those. Where 17 saddles from the same search were set against experiments, mostly for small molecules on silicon and metals, r²SCAN+rVV10's energy from the gas was off by 0.38 eV on average (70% of their mean size), and too low in 16. Against seven measured activation energies of eliminations from silanes, halodisilanes and germanes in the gas, r²SCAN+rVV10 with zero-point terms was off by 0.18 eV on average (8%), and missed our mark on the changes between like reactions (0.28 eV off, or about 100% of their mean size). On those molecules ωB97M-V (7%) and CCSD(T) (5%) met our marks. The highest step of one atom's removal didn't predict the measured activation energies of eight whole etches of Si and SiO₂, and missed our mark. Three of those, all by halogens or their atoms, had a stage for which no path to a stable product was found, and the other five were off by 0.8 eV on average (about 80%). These checks, and any counts of repeated searches, are from calculations in our DFT code, another code. The quickest 26 of 28 steps that were searched afresh in both codes had the same sort of outcome, though in one a search found only a part of the path. Their r²SCAN+rVV10 barriers and other energies differed by a mean 0.018 eV (under 2%), and by at most 0.05 eV but for two reaction energies (0.13 and 0.28 eV), whose searches probably found different products. The other 2 weren't compared. RPBE has no dispersion term, so can put a state that dispersion binds, as it does a large adsorbed molecule, far too high. The methods' agreement is therefore also counted without it. A value “on a cluster” is a hybrid's on the slab, corrected to the named method on a cluster that is cut from it, and so isn't independent of that hybrid's."], "members": [{"member": "H₂O", "note": "Its own record lists a doubt.", "r²SCAN+rVV10": 1.72, "CCSD(T) on a cluster": 1.88, "HSE06-D3(BJ)": 1.72, "rev-vdW-DF2": 1.67, "RPBE": 2.0, "ωB97M-V on a cluster": 1.73}, {"member": "NH₃", "note": "Only a later part of the step has a saddle."}, {"member": "none", "r²SCAN+rVV10": 1.47, "CCSD(T) on a cluster": 1.59, "HSE06-D3(BJ)": 1.48, "rev-vdW-DF2": 1.44, "RPBE": 1.63, "ωB97M-V on a cluster": 1.47}], "agreement": {"margin": 0.03, "all methods but CCSD(T) on a cluster and RPBE and ωB97M-V on a cluster": {"on_each_member's_sign": {"agree": 2, "disagree": 0}, "on_each_pair's_order": {"agree": 1, "disagree": 0}}, "all methods": {"on_each_member's_sign": {"agree": 2, "disagree": 0}, "on_each_pair's_order": {"agree": 1, "disagree": 0}}, "HSE06-D3(BJ) against r²SCAN+rVV10": {"on_each_member's_sign": {"agree": 2, "disagree": 0}, "on_each_pair's_order": {"agree": 1, "disagree": 0}, "mean_difference": 0.005, "mean_absolute_difference_as_percent_of_the_mean_size": 0.3, "mean_absolute_difference_in_changes_between_members_as_percent_of_their_mean_size": 4.0}, "rev-vdW-DF2 against r²SCAN+rVV10": {"on_each_member's_sign": {"agree": 2, "disagree": 0}, "on_each_pair's_order": {"agree": 1, "disagree": 0}, "mean_difference": -0.04, "mean_absolute_difference_as_percent_of_the_mean_size": 2.5, "mean_absolute_difference_in_changes_between_members_as_percent_of_their_mean_size": 8.0}, "CCSD(T) on a cluster against r²SCAN+rVV10": {"on_each_member's_sign": {"agree": 2, "disagree": 0}, "on_each_pair's_order": {"agree": 1, "disagree": 0}, "mean_difference": 0.14, "mean_absolute_difference_as_percent_of_the_mean_size": 8.8, "mean_absolute_difference_in_changes_between_members_as_percent_of_their_mean_size": 16.0}, "RPBE against r²SCAN+rVV10": {"on_each_member's_sign": {"agree": 2, "disagree": 0}, "on_each_pair's_order": {"agree": 1, "disagree": 0}, "mean_difference": 0.22, "mean_absolute_difference_as_percent_of_the_mean_size": 13.8, "mean_absolute_difference_in_changes_between_members_as_percent_of_their_mean_size": 48.0}, "ωB97M-V on a cluster against r²SCAN+rVV10": {"on_each_member's_sign": {"agree": 2, "disagree": 0}, "on_each_pair's_order": {"agree": 1, "disagree": 0}, "mean_difference": 0.005, "mean_absolute_difference_as_percent_of_the_mean_size": 0.3, "mean_absolute_difference_in_changes_between_members_as_percent_of_their_mean_size": 4.0}}}, {"quantity": "the saddle's energy from the gas, in eV", "methods_and_checks": ["Plane-wave PAW DFT on slabs in VASP 6.6.1, with no zero-point terms. A learned potential proposed the structures, r²SCAN+rVV10 converged them, and any other method is a single point on those. Where 17 saddles from the same search were set against experiments, mostly for small molecules on silicon and metals, r²SCAN+rVV10's energy from the gas was off by 0.38 eV on average (70% of their mean size), and too low in 16. Against seven measured activation energies of eliminations from silanes, halodisilanes and germanes in the gas, r²SCAN+rVV10 with zero-point terms was off by 0.18 eV on average (8%), and missed our mark on the changes between like reactions (0.28 eV off, or about 100% of their mean size). On those molecules ωB97M-V (7%) and CCSD(T) (5%) met our marks. The highest step of one atom's removal didn't predict the measured activation energies of eight whole etches of Si and SiO₂, and missed our mark. Three of those, all by halogens or their atoms, had a stage for which no path to a stable product was found, and the other five were off by 0.8 eV on average (about 80%). These checks, and any counts of repeated searches, are from calculations in our DFT code, another code. The quickest 26 of 28 steps that were searched afresh in both codes had the same sort of outcome, though in one a search found only a part of the path. Their r²SCAN+rVV10 barriers and other energies differed by a mean 0.018 eV (under 2%), and by at most 0.05 eV but for two reaction energies (0.13 and 0.28 eV), whose searches probably found different products. The other 2 weren't compared. RPBE has no dispersion term, so can put a state that dispersion binds, as it does a large adsorbed molecule, far too high. The methods' agreement is therefore also counted without it. A value “on a cluster” is a hybrid's on the slab, corrected to the named method on a cluster that is cut from it, and so isn't independent of that hybrid's."], "members": [{"member": "H₂O", "note": "Its own record lists a doubt.", "r²SCAN+rVV10": 0.86, "CCSD(T) on a cluster": 1.18, "HSE06-D3(BJ)": 0.95, "rev-vdW-DF2": 0.89, "RPBE": 1.74, "ωB97M-V on a cluster": 0.99}, {"member": "NH₃", "note": "Only a later part of the step has a saddle."}, {"member": "none", "r²SCAN+rVV10": 1.07, "CCSD(T) on a cluster": 1.26, "HSE06-D3(BJ)": 1.11, "rev-vdW-DF2": 1.06, "RPBE": 1.48, "ωB97M-V on a cluster": 1.13}], "agreement": {"margin": 0.03, "all methods but CCSD(T) on a cluster and RPBE and ωB97M-V on a cluster": {"on_each_member's_sign": {"agree": 2, "disagree": 0}, "on_each_pair's_order": {"agree": 1, "disagree": 0}}, "all methods": {"on_each_member's_sign": {"agree": 2, "disagree": 0}, "on_each_pair's_order": {"agree": 0, "disagree": 1}}, "HSE06-D3(BJ) against r²SCAN+rVV10": {"on_each_member's_sign": {"agree": 2, "disagree": 0}, "on_each_pair's_order": {"agree": 1, "disagree": 0}, "mean_difference": 0.065, "mean_absolute_difference_as_percent_of_the_mean_size": 6.7, "mean_absolute_difference_in_changes_between_members_as_percent_of_their_mean_size": 23.8}, "rev-vdW-DF2 against r²SCAN+rVV10": {"on_each_member's_sign": {"agree": 2, "disagree": 0}, "on_each_pair's_order": {"agree": 1, "disagree": 0}, "mean_difference": 0.01, "mean_absolute_difference_as_percent_of_the_mean_size": 2.1, "mean_absolute_difference_in_changes_between_members_as_percent_of_their_mean_size": 19.0}, "CCSD(T) on a cluster against r²SCAN+rVV10": {"on_each_member's_sign": {"agree": 2, "disagree": 0}, "on_each_pair's_order": {"agree": 1, "disagree": 0}, "mean_difference": 0.255, "mean_absolute_difference_as_percent_of_the_mean_size": 26.4, "mean_absolute_difference_in_changes_between_members_as_percent_of_their_mean_size": 61.9}, "RPBE against r²SCAN+rVV10": {"on_each_member's_sign": {"agree": 2, "disagree": 0}, "on_each_pair's_order": {"agree": 0, "disagree": 1}, "mean_difference": 0.645, "mean_absolute_difference_as_percent_of_the_mean_size": 66.8, "mean_absolute_difference_in_changes_between_members_as_percent_of_their_mean_size": 223.8}, "ωB97M-V on a cluster against r²SCAN+rVV10": {"on_each_member's_sign": {"agree": 2, "disagree": 0}, "on_each_pair's_order": {"agree": 1, "disagree": 0}, "mean_difference": 0.095, "mean_absolute_difference_as_percent_of_the_mean_size": 9.8, "mean_absolute_difference_in_changes_between_members_as_percent_of_their_mean_size": 33.3}}}, {"quantity": "the adsorption energy, in eV", "methods_and_checks": ["Plane-wave PAW DFT on slabs in VASP 6.6.1, with no zero-point terms. A learned potential proposed the structures, r²SCAN+rVV10 converged them, and any other method is a single point on those. Where 17 saddles from the same search were set against experiments, mostly for small molecules on silicon and metals, r²SCAN+rVV10's energy from the gas was off by 0.38 eV on average (70% of their mean size), and too low in 16. Against seven measured activation energies of eliminations from silanes, halodisilanes and germanes in the gas, r²SCAN+rVV10 with zero-point terms was off by 0.18 eV on average (8%), and missed our mark on the changes between like reactions (0.28 eV off, or about 100% of their mean size). On those molecules ωB97M-V (7%) and CCSD(T) (5%) met our marks. The highest step of one atom's removal didn't predict the measured activation energies of eight whole etches of Si and SiO₂, and missed our mark. Three of those, all by halogens or their atoms, had a stage for which no path to a stable product was found, and the other five were off by 0.8 eV on average (about 80%). These checks, and any counts of repeated searches, are from calculations in our DFT code, another code. The quickest 26 of 28 steps that were searched afresh in both codes had the same sort of outcome, though in one a search found only a part of the path. Their r²SCAN+rVV10 barriers and other energies differed by a mean 0.018 eV (under 2%), and by at most 0.05 eV but for two reaction energies (0.13 and 0.28 eV), whose searches probably found different products. The other 2 weren't compared. RPBE has no dispersion term, so can put a state that dispersion binds, as it does a large adsorbed molecule, far too high. The methods' agreement is therefore also counted without it. A value “on a cluster” is a hybrid's on the slab, corrected to the named method on a cluster that is cut from it, and so isn't independent of that hybrid's."], "members": [{"member": "H₂O", "note": "Its own record lists a doubt.", "r²SCAN+rVV10": -0.86, "CCSD(T) on a cluster": -0.71, "HSE06-D3(BJ)": -0.77, "rev-vdW-DF2": -0.78, "RPBE": -0.26, "ωB97M-V on a cluster": -0.74}, {"member": "NH₃", "note": "Its own record lists a doubt. Its path starts with one bond already parted, for which no saddle was located.", "r²SCAN+rVV10": -0.94, "CCSD(T) on a cluster": -0.79, "HSE06-D3(BJ)": -0.88, "rev-vdW-DF2": -0.89, "RPBE": -0.39, "ωB97M-V on a cluster": -0.81}, {"member": "none", "r²SCAN+rVV10": -0.4, "CCSD(T) on a cluster": -0.33, "HSE06-D3(BJ)": -0.37, "rev-vdW-DF2": -0.38, "RPBE": -0.15, "ωB97M-V on a cluster": -0.34}], "agreement": {"margin": 0.03, "all methods but CCSD(T) on a cluster and RPBE and ωB97M-V on a cluster": {"on_each_member's_sign": {"agree": 3, "disagree": 0}, "on_each_pair's_order": {"agree": 3, "disagree": 0}}, "all methods": {"on_each_member's_sign": {"agree": 3, "disagree": 0}, "on_each_pair's_order": {"agree": 3, "disagree": 0}}, "HSE06-D3(BJ) against r²SCAN+rVV10": {"on_each_member's_sign": {"agree": 3, "disagree": 0}, "on_each_pair's_order": {"agree": 3, "disagree": 0}, "mean_difference": 0.06, "mean_absolute_difference_as_percent_of_the_mean_size": 8.2, "mean_absolute_difference_in_changes_between_members_as_percent_of_their_mean_size": 11.1}, "rev-vdW-DF2 against r²SCAN+rVV10": {"on_each_member's_sign": {"agree": 3, "disagree": 0}, "on_each_pair's_order": {"agree": 3, "disagree": 0}, "mean_difference": 0.05, "mean_absolute_difference_as_percent_of_the_mean_size": 6.8, "mean_absolute_difference_in_changes_between_members_as_percent_of_their_mean_size": 11.1}, "CCSD(T) on a cluster against r²SCAN+rVV10": {"on_each_member's_sign": {"agree": 3, "disagree": 0}, "on_each_pair's_order": {"agree": 3, "disagree": 0}, "mean_difference": 0.123, "mean_absolute_difference_as_percent_of_the_mean_size": 16.8, "mean_absolute_difference_in_changes_between_members_as_percent_of_their_mean_size": 14.8}, "RPBE against r²SCAN+rVV10": {"on_each_member's_sign": {"agree": 3, "disagree": 0}, "on_each_pair's_order": {"agree": 3, "disagree": 0}, "mean_difference": 0.467, "mean_absolute_difference_as_percent_of_the_mean_size": 63.6, "mean_absolute_difference_in_changes_between_members_as_percent_of_their_mean_size": 64.8}, "ωB97M-V on a cluster against r²SCAN+rVV10": {"on_each_member's_sign": {"agree": 3, "disagree": 0}, "on_each_pair's_order": {"agree": 3, "disagree": 0}, "mean_difference": 0.103, "mean_absolute_difference_as_percent_of_the_mean_size": 14.1, "mean_absolute_difference_in_changes_between_members_as_percent_of_their_mean_size": 13.0}}}, {"quantity": "the reaction energy, in eV", "methods_and_checks": ["Plane-wave PAW DFT on slabs in VASP 6.6.1, with no zero-point terms. A learned potential proposed the structures, r²SCAN+rVV10 converged them, and any other method is a single point on those. Where 17 saddles from the same search were set against experiments, mostly for small molecules on silicon and metals, r²SCAN+rVV10's energy from the gas was off by 0.38 eV on average (70% of their mean size), and too low in 16. Against seven measured activation energies of eliminations from silanes, halodisilanes and germanes in the gas, r²SCAN+rVV10 with zero-point terms was off by 0.18 eV on average (8%), and missed our mark on the changes between like reactions (0.28 eV off, or about 100% of their mean size). On those molecules ωB97M-V (7%) and CCSD(T) (5%) met our marks. The highest step of one atom's removal didn't predict the measured activation energies of eight whole etches of Si and SiO₂, and missed our mark. Three of those, all by halogens or their atoms, had a stage for which no path to a stable product was found, and the other five were off by 0.8 eV on average (about 80%). These checks, and any counts of repeated searches, are from calculations in our DFT code, another code. The quickest 26 of 28 steps that were searched afresh in both codes had the same sort of outcome, though in one a search found only a part of the path. Their r²SCAN+rVV10 barriers and other energies differed by a mean 0.018 eV (under 2%), and by at most 0.05 eV but for two reaction energies (0.13 and 0.28 eV), whose searches probably found different products. The other 2 weren't compared. RPBE has no dispersion term, so can put a state that dispersion binds, as it does a large adsorbed molecule, far too high. The methods' agreement is therefore also counted without it. A value “on a cluster” is a hybrid's on the slab, corrected to the named method on a cluster that is cut from it, and so isn't independent of that hybrid's. A relay comes back unchanged, so it can't change this energy. Any differences here only show which forms of the surface and the product each case's search found."], "members": [{"member": "H₂O", "note": "Its own record lists a doubt.", "r²SCAN+rVV10": -0.53, "CCSD(T) on a cluster": -0.46, "HSE06-D3(BJ)": -0.33, "rev-vdW-DF2": -0.44, "RPBE": -0.16, "ωB97M-V on a cluster": -0.54}, {"member": "NH₃", "note": "Its own record lists a doubt.", "r²SCAN+rVV10": -0.53, "CCSD(T) on a cluster": -0.46, "HSE06-D3(BJ)": -0.33, "rev-vdW-DF2": -0.44, "RPBE": -0.15, "ωB97M-V on a cluster": -0.54}, {"member": "none", "r²SCAN+rVV10": -0.53, "CCSD(T) on a cluster": -0.46, "HSE06-D3(BJ)": -0.33, "rev-vdW-DF2": -0.44, "RPBE": -0.15, "ωB97M-V on a cluster": -0.54}], "agreement": {"margin": 0.03, "all methods but CCSD(T) on a cluster and RPBE and ωB97M-V on a cluster": {"on_each_member's_sign": {"agree": 3, "disagree": 0}, "on_each_pair's_order": {"agree": 0, "disagree": 0, "too_close_to_tell": 3}}, "all methods": {"on_each_member's_sign": {"agree": 3, "disagree": 0}, "on_each_pair's_order": {"agree": 0, "disagree": 0, "too_close_to_tell": 3}}, "HSE06-D3(BJ) against r²SCAN+rVV10": {"on_each_member's_sign": {"agree": 3, "disagree": 0}, "on_each_pair's_order": {"agree": 0, "disagree": 0, "too_close_to_tell": 3}, "mean_difference": 0.2, "mean_absolute_difference_as_percent_of_the_mean_size": 37.7, "mean_absolute_difference_in_changes_between_members_as_percent_of_their_mean_size": null}, "rev-vdW-DF2 against r²SCAN+rVV10": {"on_each_member's_sign": {"agree": 3, "disagree": 0}, "on_each_pair's_order": {"agree": 0, "disagree": 0, "too_close_to_tell": 3}, "mean_difference": 0.09, "mean_absolute_difference_as_percent_of_the_mean_size": 17.0, "mean_absolute_difference_in_changes_between_members_as_percent_of_their_mean_size": null}, "CCSD(T) on a cluster against r²SCAN+rVV10": {"on_each_member's_sign": {"agree": 3, "disagree": 0}, "on_each_pair's_order": {"agree": 0, "disagree": 0, "too_close_to_tell": 3}, "mean_difference": 0.07, "mean_absolute_difference_as_percent_of_the_mean_size": 13.2, "mean_absolute_difference_in_changes_between_members_as_percent_of_their_mean_size": null}, "RPBE against r²SCAN+rVV10": {"on_each_member's_sign": {"agree": 3, "disagree": 0}, "on_each_pair's_order": {"agree": 0, "disagree": 0, "too_close_to_tell": 3}, "mean_difference": 0.377, "mean_absolute_difference_as_percent_of_the_mean_size": 71.1, "mean_absolute_difference_in_changes_between_members_as_percent_of_their_mean_size": null}, "ωB97M-V on a cluster against r²SCAN+rVV10": {"on_each_member's_sign": {"agree": 3, "disagree": 0}, "on_each_pair's_order": {"agree": 0, "disagree": 0, "too_close_to_tell": 3}, "mean_difference": -0.01, "mean_absolute_difference_as_percent_of_the_mean_size": 1.9, "mean_absolute_difference_in_changes_between_members_as_percent_of_their_mean_size": null}}}]}